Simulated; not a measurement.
{"formula": "C7H7N5", "space_group": "P2_1/c", "property": "relaxed structure and formation energy", "method": {"name": "r²SCAN+rVV10", "program": "dft", "known_error": "On molecular and organic crystals with hydrogen in our tests, none with a Hubbard U, it put 14 formation energies 0.1 eV per atom below their measured enthalpies, and made volumes 5% too small, on average. Its competing phases and elements may have used any of our builds. Put on one zero, their energies agreed within 0.13 meV per atom in nine of ten, but about one magnetic run in fifty ended in another state."}, "notes": ["The hull is built from a list of measured and predicted phases of these elements, in the same method. Most of those were relaxed by a learned potential and then loosely by DFT, which in a few left the potential's cell as it was.", "The formation energy leaves out zero-point energy, which matters with so much hydrogen, and in our tests those of compounds rich in N–H bonds lay 0.06 to 0.19 eV per atom below their measured enthalpies.", "The cohesive energy is relative to free atoms, and not to free molecules.", "An organic compound can lie far above the hull and still keep, since its bonds change only over high barriers.", "The groups are judged by their atoms' distances, and leave out bonds to metals.", "A label such as C1 counts that element's sites, in the structure's order.", "The formation energy is relative to graphite, H₂ molecules and N₂ molecules.", "Our list of phases has no other structure of this formula, so none was compared.", "In a crystal of molecules, the gap in r²SCAN+rVV10 was typically 35 to 45% narrower than by G₀W₀ in our tests."], "values": {"formation_energy_eV_per_atom": -0.024, "energy_above_hull_meV_per_atom": 174, "cohesive_energy_eV_per_atom": 4.99, "band_gap_eV": 2.65, "gap_is_direct": false, "least_direct_gap_eV": 2.68, "density_g_per_cm3": 1.47, "volume_Å3_per_atom": 9.57, "magnetic_order": "none", "covalent_groups_of_non_metals_per_formula_unit": {"C7H7N5": 1}, "dimensions_of_bonding": 0, "is_polar": false, "nearest_neighbours_Å": {"H–N": 1.02, "C–H": 1.08, "C–N": 1.32}, "neighbours": {"C1": "3 N (1 at 1.33 and 2 at 1.35 Å)", "C2": "2 N at 1.32 and 1.36 Å and 1 C at 1.46 Å", "C3": "1 N at 1.34 Å and 2 C at 1.40 and 1.46 Å", "C4, C6 and C7": "1 H at 1.08 Å and 2 C at 1.38 to 1.40 Å (C–C–C 118 to 119°)", "C5": "1 H at 1.09 Å, 1 N at 1.33 Å and 1 C at 1.39 Å (N–C–C 123°)", "H1 and H2": "1 N at 1.03 to 1.04 Å, facing 1 N at 1.82 to 1.93 Å (N–H···N 171°)", "H3": "1 N at 1.02 Å, facing 1 N at 2.05 Å (N–H···N 149°)", "H4, H5, H6 and H7": "1 C at 1.08 to 1.09 Å", "N1": "1 C at 1.32 Å and 1 N at 1.36 Å (C–N–N 103°)", "N2": "1 H at 1.04 Å, 1 C at 1.35 Å and 1 N at 1.36 Å (C–N–N 110°)", "N3 and N5": "2 C at 1.33 to 1.36 Å (103 to 118° apart)", "N4": "2 H at 1.02 and 1.03 Å (118° apart) and 1 C at 1.35 Å"}, "lowest_mixture_of_other_formulas": [{"formula": "C3H6N6", "space_group": "P2_1/c", "share_of_atoms": 0.526, "formation_energy_eV_per_atom": -0.23}, {"formula": "C", "share_of_atoms": 0.263}, {"formula": "NH3", "space_group": "P2_13", "share_of_atoms": 0.21, "formation_energy_eV_per_atom": -0.365, "structure_is_from": "the Materials Project"}], "energy_above_that_mixture_meV_per_atom": 174}, "structure": {"cell": {"a": 7.129, "b": 7.827, "c": 14.669, "beta": 117.27}, "sites": [["C", "4e", 0.0417, 0.1139, 0.135], ["C", "4e", 0.1067, 0.6459, 0.9132], ["C", "4e", 0.2236, 0.5036, 0.9789], ["C", "4e", 0.3091, 0.5155, 0.0854], ["C", "4e", 0.354, 0.2313, 0.9909], ["C", "4e", 0.421, 0.1218, 0.645], ["C", "4e", 0.4461, 0.233, 0.0972], ["H", "4e", 0.0919, 0.6054, 0.5749], ["H", "4e", 0.1269, 0.1658, 0.2944], ["H", "4e", 0.1324, 0.611, 0.7016], ["H", "4e", 0.2869, 0.6315, 0.1195], ["H", "4e", 0.3667, 0.1196, 0.95], ["H", "4e", 0.489, 0.1148, 0.7278], ["H", "4e", 0.467, 0.6229, 0.3591], ["N", "4e", 0.036, 0.643, 0.8125], ["N", "4e", 0.0603, 0.2027, 0.2176], ["N", "4e", 0.0637, 0.7069, 0.4496], ["N", "4e", 0.1281, 0.542, 0.642], ["N", "4e", 0.2451, 0.1378, 0.4325]], "relaxed_in": "r²SCAN+rVV10", "before_relaxation": {"source": "a measured one from the Crystallography Open Database", "space_group": "P2_1/c", "cell": {"a": 7.386, "b": 7.91, "c": 14.932, "beta": 117.8}, "sites": [["C", "4e", 0.0404, 0.1115, 0.1353], ["C", "4e", 0.1061, 0.6524, 0.912], ["C", "4e", 0.2212, 0.5105, 0.9777], ["C", "4e", 0.3054, 0.5225, 0.0825], ["C", "4e", 0.3473, 0.242, 0.9907], ["C", "4e", 0.4142, 0.1128, 0.6413], ["C", "4e", 0.4367, 0.2446, 0.0948], ["H", "4e", 0.0962, 0.595, 0.5842], ["H", "4e", 0.1127, 0.164, 0.2817], ["H", "4e", 0.1308, 0.606, 0.6948], ["H", "4e", 0.2885, 0.6214, 0.1127], ["H", "4e", 0.3621, 0.1439, 0.9592], ["H", "4e", 0.472, 0.1076, 0.7122], ["H", "4e", 0.4887, 0.6511, 0.3668], ["N", "4e", 0.0405, 0.65, 0.8131], ["N", "4e", 0.0552, 0.1964, 0.2163], ["N", "4e", 0.0613, 0.7035, 0.4481], ["N", "4e", 0.1277, 0.5418, 0.6426], ["N", "4e", 0.241, 0.1291, 0.432]]}}, "measured": ["Measured at 223 K: a = 7.386 Å, b = 7.910 Å, c = 14.932 Å and β = 117.80° (Dolzhenko et al., Acta Crystallographica E, 2009; COD 2220442). The relaxed volume is 5.7% smaller. In the measured cell, the relaxed fractional coordinates put every atom but H within 0.11 Å of its measured place, and every H within 0.27 Å. A measured place of H is often rough, above all where it was found with X-rays, which hardly see H and put it too near the atom that it is bonded to."], "notes_on_the_results": {"notes": ["DFT reaches this structure both by itself and after a learned potential has taken the relaxation's first steps. No distortion of lower symmetry was looked for, except any that an order of spins or orbitals brings, so the crystal may be unstable against one.", "Its volume ends 6% smaller than in the measured structure from which it began. The calculation leaves out thermal and zero-point expansion.", "The strongest bonds, judged by their lengths, form separate C₇H₇N₅ groups, and the shortest contact between those is H–N at 1.82 Å. Between atoms other than H it is N–N at 2.85 Å.", "No moments survive from a start with parallel spins.", "The band gap is indirect, from a point near k = (0.47, 0.34, 0.02) to Γ. The least direct gap lies at Γ. Here k is in the reciprocal axes of the conventional cell."]}, "run_times": {"relaxation_and_ground_state": ["The learned potential PET-MAD, first guess at the structure, which DFT may not use (76 atoms): 36 s on 4 vCPUs (Intel Xeon).", "r²SCAN+rVV10 single point, 2 runs (76 atoms, 12 k-points, spin-polarised): 18 to 23 s each on 16 vCPUs (Intel Xeon).", "r²SCAN+rVV10 relaxation, 5 runs (76 atoms): from 15 s (18 k-points, 2 steps) to 37 s (12 k-points, 15 steps) on 16 vCPUs (AMD EPYC), summing to 1.9 min.", "r²SCAN+rVV10 single point with band energies, 3 runs (76 atoms, 18 k-points): from 13 s (bands at 15 k-points) to 27 s (bands at 43 k-points) on 16 vCPUs, summing to 54 s.", "Together these used 57 vCPU-minutes."]}}